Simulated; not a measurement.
{"subject": "A step of wet etching: the Si–P bond of SiH₂(OH)–PH₂, attacked in water by H₂SO₅, as an oxidant, with 3 further water molecules", "context": "The cluster is a free molecule that stands for one site of phosphorus-doped silicon, with no lattice to hold it. The etchant is met in sulfuric acid with H₂O₂. Clusters and etchants are crossed systematically, so this needn't be a workable etch, and one step's rate isn't a film's etch rate.", "cluster_smiles": "O[SiH2:1][PH2:2]", "etchant_smiles": "[OH:3][O:4]S(O)(=O)=O", "numbered_atoms": "1 is the centre, 2 leaves it, and 3 or an atom like it attacks, and parts from 4. Protons on N, O, S and halogens are free to move, so the names are of the starting forms.", "total_charge": 0, "method": {"search": "A learned potential (OrbMol-v2), with a correction for the solvent that we fitted to DFT, searched at random for the complexes, intermediates and saddles, with protons passing directly or by way of the other molecules. It kept only paths on which the named etchant breaks the named bond, though a water may bind the centre too, and which leave the cluster's other bonds whole. So an attack by another of the molecules, on another bond or on a capping group may be faster. Most of that search ran on a quicker network that we taught to copy the potential, which then refined the lowest. A further search sought only a 1,2-shift, in which the oxidant's O binds one end of the bond, and the other end moves on to it as the oxidant splits. All structures are closed shells, so no path by way of radicals, or of the solid's own electrons and holes, was searched.", "structures_and_vibrations": "B3LYP-D4 in PySCF, in a C-PCM continuum of water with SMD's radii (but at least 2 Å for metals), then converged the lowest candidates, followed each saddle downhill to both its ends by relaxations in short steps, and gave the vibrations, by differences of its forces. Its basis is def2-SVP on H to F, and def2-TZVP on heavier atoms without the main groups' f functions, with diffuse functions on N, chalcogens and halogens. Every structure, vibration and energy here is from DFT or beyond. ", "energies": "Final energies are single points by PySCF, in the def2-TZVPD basis with density fitting, in SMD's continuum of water at 25 °C, with SMD18's radii for Br and I and at least 2 Å for each metal. Elements past Kr have def2's scalar-relativistic core potentials, and there is no other relativity, no spin–orbit coupling and no counterpoise correction. The second continuum is C-PCM, with 1.2 times the van der Waals radii (1.32 Å for H, and at least 2.4 Å for metals) and no surface tensions. The values in a vacuum are on the same structures. There most ions with two or more negative charges don't bind their last electrons, which only the basis holds in. CCSD(T) is a composite estimate of its basis limit in a vacuum, with ωB97M-V's solvation energy added: Hartree–Fock in quadruple zeta, MP2's correlation extrapolated from triple and quadruple zeta (both by PySCF), and Psi4's DLPNO-CCSD(T) less its local MP2 in triple zeta, with its normal cut-offs, but for a tight one on pairs and looser ones on triples. The bases are jun-cc-pV(n+d)Z for H, B to F and Al to Cl, cc-pwCVnZ for the d block, and aug-cc-pwCVnZ less its highest diffuse shell for the heavier p block, with core potentials from Cu on. The d block's outer cores and the heavier p block's d shells are correlated, and other cores are frozen. On 14 small reactions of ours, the local approximation was 0.014 eV (0.6% of their mean size) from canonical CCSD(T) on average, and at most 0.04 eV (3%), and bound every complex a little too weakly.", "charges_and_bond_orders": "Charges, Wiberg's bond orders (both in intrinsic atomic orbitals) and frontier levels are ωB97M-V's in SMD. Atoms are numbered by their lines in that point's own structure, and angles are in degrees.", "free_energies": "A free energy adds to each method's energy the zero-point and thermal terms of a rigid rotor and harmonic oscillator, with Grimme's free-rotor entropy for soft modes, at 1 mol/L. Each state is the lowest arrangement that was found for it, with no symmetry number or entropy of conformers, so values are for one bond. Changes of conformer and of hydrogen bonds, the moves of protons away from an intermediate's centre or within the reactants' and products' complexes, and a metal's uptake of water are all taken to be fast.", "barriers_and_rates": "The barrier is the largest rise in free energy along the path, from the separate reactants, their complex, or any intermediate that is reached before that rise's top. B3LYP-D4, with estimated thermal terms, judges which minima off the path are so reached. But where such a minimum seemed deep enough to raise the barrier, and its way in lay within about 30 kJ/mol of that top, ωB97M-V at 25 °C settles it for all methods. Every method's barrier is along the path that is lowest by ωB97M-V, which needn't be its own lowest. Rates are Eyring's, with no tunnelling or recrossing. The continuum is that of pure water at 25 °C at every temperature, which is a rough stand-in for a hot or concentrated bath, and its own entropy is counted in the energy. Bringing molecules together costs a gas's entropy here, so a barrier from the separate reactants probably grows too fast with temperature, by roughly 15 kJ/mol in 100 K, and these rates give no reliable activation energy."}, "known_errors": "These calculations missed their check against measurements, in every method. On 31 measured rates of molecules in water, ωB97M-V's barriers are 13 kJ/mol (17%) off on average, which is over a hundredfold in rate. It orders 49 of 53 clearly different pairs of molecules' rates rightly, but its differences are about as far off as the measured ones are large. Against 19 etch rates of Si, Ge and their compounds, each taken as one site's barrier, it's 27 kJ/mol (30%) off, and orders only 16 of 21 clear pairs rightly, so it doesn't predict selectivities. Its 22 activation energies are 30 kJ/mol (51%) too low on average. No molecule tested an oxidation, fluoride's attack on Si, or any bond of Si or Ge but Si–O, and nothing tested HfO₂, ZrO₂, a low-k film or any III–V compound but AlN. In our oxidations by peroxides, ωB97M-V is on average 14 kJ/mol (about 12% of the barrier) above CCSD(T) at 100 highest saddles whose O–O is over 1.7 Å, by up to 49, but on average level with it at 292 shorter ones. So a barrier with a long O–O is probably too high, and its choice between two mechanisms with unlike O–O lengths is unreliable. The products' complex is the lowest oxidised form that was found, which may lie further steps beyond the last saddle. In our own tests, three new searches in place of the one, with an earlier and less thorough way of following them up, moved 102 barriers by 4 kJ/mol (6%) on average, 13 of them by over 10, and by at most 26. Converging and vibrating the structures again in a triple-zeta basis on every atom moved 21 smaller cases' barriers by 1.2 kJ/mol (1.4%) on average, and by at most 4. The forces leave out the grid's response. Adding it, on a finer grid, moved 34 structures' free energies by 0.3 kJ/mol on average (0.4% of a typical barrier), and by at most 3.", "separate_reactants": {"about": "The zero of every level is the cluster alone at 1 mol/L, and the etchant together with its waters at 1 mol/L, each in the continuum. That leaves out the coming together of HSO₅⁻ and H₃O⁺ from a dilute bath, whose free energy is +20 kJ/mol by ωB97M-V at 1 mol/L, from three waters round each.", "cluster": {"centre": "Si2", "centre's_charge": 1.01, "centre's_neighbours": [{"atoms": "Si2–P3", "group": "PH₂, which leaves", "length_ang": 2.26, "bond_order": 0.98, "charge": -0.17}, {"atoms": "Si2–O1", "group": "OH", "length_ang": 1.663, "bond_order": 0.74, "charge": -0.91, "hydrogen_bonds_accepted": 0, "angle_from_the_leaving_atom": 115}, {"atoms": "Si2–H5", "group": "H", "length_ang": 1.486, "bond_order": 0.89, "charge": -0.18, "angle_from_the_leaving_atom": 107}, {"atoms": "Si2–H6", "group": "H", "length_ang": 1.48, "bond_order": 0.92, "charge": -0.16, "angle_from_the_leaving_atom": 109}], "highest_filled_eV": -9.436, "lowest_empty_eV": 1.012}, "etchant_with_its_waters": {"molecules": "HSO₅⁻ + H₃O⁺ + 2 H₂O", "highest_filled_eV": -10.793}}, "mechanism": "oxidation in several steps", "lowest_path_found": [{"point": "the reactants' complex", "molecules": "HSO₅⁻ + SiH₅PO + H₃O⁺ + 2 H₂O", "free_energy_at_25_C_kJ_per_mol": {"ωB97M-V": 17.9, "PBE0-D3(BJ)": 12.3, "r²SCAN-D4": 14.0, "LC-ωPBE-D3(BJ)": 15.7, "ωB97M-V in C-PCM": 19.7}, "energy_without_thermal_terms_by_ωB97M-V_kJ_per_mol": -35.8, "centre": "Si2", "centre's_charge": 0.99, "centre's_neighbours": [{"atoms": "Si2–P3", "group": "PH₂, which leaves", "length_ang": 2.257, "bond_order": 0.99, "charge": -0.15}, {"atoms": "Si2–O1", "group": "OH", "length_ang": 1.672, "bond_order": 0.71, "charge": -0.87, "hydrogen_bonds_accepted": 1, "angle_from_the_leaving_atom": 114}, {"atoms": "Si2–H14", "group": "H", "length_ang": 1.483, "bond_order": 0.91, "charge": -0.17, "angle_from_the_leaving_atom": 108}, {"atoms": "Si2–H15", "group": "H", "length_ang": 1.48, "bond_order": 0.93, "charge": -0.15, "angle_from_the_leaving_atom": 109}]}, {"point": "saddle 1", "what": "Between the two ends of its descents, P3–O4 forms, O4–O5 breaks and H24 moves from O12 to O7.", "unstable_mode_per_cm": "524i", "that_mode_mostly_changes": ["O4–O5", "P3–O4"], "free_energy_at_25_C_kJ_per_mol": {"ωB97M-V": 88.7, "PBE0-D3(BJ)": 65.0, "r²SCAN-D4": 41.7, "LC-ωPBE-D3(BJ)": 101.3, "ωB97M-V in C-PCM": 88.0}, "energy_without_thermal_terms_by_ωB97M-V_kJ_per_mol": 37.8, "centre": "Si2", "centre's_charge": 1.01, "centre's_neighbours": [{"atoms": "Si2–P3", "group": "PH₂(O), which leaves", "length_ang": 2.266, "bond_order": 0.93, "charge": -0.03}, {"atoms": "Si2–O1", "group": "OH", "length_ang": 1.662, "bond_order": 0.73, "charge": -0.88, "hydrogen_bonds_accepted": 1, "angle_from_the_leaving_atom": 107}, {"atoms": "Si2–H14", "group": "H", "length_ang": 1.482, "bond_order": 0.9, "charge": -0.16, "angle_from_the_leaving_atom": 112}, {"atoms": "Si2–H15", "group": "H", "length_ang": 1.478, "bond_order": 0.93, "charge": -0.15, "angle_from_the_leaving_atom": 108}], "other_changing_bonds": [{"atoms": "P3–O4", "length_ang": 2.391, "bond_order": 0.24}, {"atoms": "O4–O5", "length_ang": 1.67, "bond_order": 0.73}, {"atoms": "O7–H24", "length_ang": 1.539, "bond_order": 0.17}, {"atoms": "O12–H24", "length_ang": 1.021, "bond_order": 0.65}]}, {"point": "intermediate 1", "what": "an intermediate with the bond whole, after the oxidant has split", "molecules": "SO₄²⁻ + SiH₆PO₂⁺ + H₃O⁺ + 2 H₂O", "free_energy_at_25_C_kJ_per_mol": {"ωB97M-V": -311.0, "PBE0-D3(BJ)": -317.1, "r²SCAN-D4": -313.9, "LC-ωPBE-D3(BJ)": -330.6, "ωB97M-V in C-PCM": -316.7}, "energy_without_thermal_terms_by_ωB97M-V_kJ_per_mol": -374.6, "centre": "Si2", "centre's_charge": 1.03, "centre's_neighbours": [{"atoms": "Si2–P3", "group": "PH₂(O), which leaves", "length_ang": 2.314, "bond_order": 0.79, "charge": 0.94}, {"atoms": "Si2–O1", "group": "OH", "length_ang": 1.635, "bond_order": 0.8, "charge": -0.89, "hydrogen_bonds_accepted": 1, "angle_from_the_leaving_atom": 109}, {"atoms": "Si2–H14", "group": "H", "length_ang": 1.477, "bond_order": 0.91, "charge": -0.15, "angle_from_the_leaving_atom": 104}, {"atoms": "Si2–H15", "group": "H", "length_ang": 1.473, "bond_order": 0.91, "charge": -0.14, "angle_from_the_leaving_atom": 107}]}, {"point": "saddle 2", "what": "Between the two ends of its descents, H18 moves from O4 to O5 and H25 moves from O12 to O10.", "unstable_mode_per_cm": "742i", "that_mode_mostly_changes": ["O5–H18", "O4–H18"], "free_energy_at_25_C_kJ_per_mol": {"ωB97M-V": -317.4, "PBE0-D3(BJ)": -327.3, "r²SCAN-D4": -326.3, "LC-ωPBE-D3(BJ)": -341.1, "ωB97M-V in C-PCM": -322.9}, "energy_without_thermal_terms_by_ωB97M-V_kJ_per_mol": -360.7, "note": "By ωB97M-V, with the thermal terms, it lies under a neighbouring minimum, and so is no barrier from that side.", "centre": "Si2", "centre's_charge": 1.02, "centre's_neighbours": [{"atoms": "Si2–P3", "group": "PH₂(O), which leaves", "length_ang": 2.316, "bond_order": 0.79, "charge": 0.96}, {"atoms": "Si2–O1", "group": "OH", "length_ang": 1.631, "bond_order": 0.82, "charge": -0.92, "hydrogen_bonds_accepted": 0, "angle_from_the_leaving_atom": 110}, {"atoms": "Si2–H14", "group": "H", "length_ang": 1.476, "bond_order": 0.9, "charge": -0.16, "angle_from_the_leaving_atom": 107}, {"atoms": "Si2–H15", "group": "H", "length_ang": 1.478, "bond_order": 0.91, "charge": -0.15, "angle_from_the_leaving_atom": 105}], "other_changing_bonds": [{"atoms": "O4–H18", "length_ang": 1.197, "bond_order": 0.42}, {"atoms": "O5–H18", "length_ang": 1.212, "bond_order": 0.41}, {"atoms": "O10–H25", "length_ang": 1.34, "bond_order": 0.31}, {"atoms": "O12–H25", "length_ang": 1.108, "bond_order": 0.53}]}, {"point": "intermediate 2", "what": "an intermediate with the bond whole, after the oxidant has split", "molecules": "HSO₄⁻ + SiH₅PO₂ + H₃O⁺ + 2 H₂O", "free_energy_at_25_C_kJ_per_mol": {"ωB97M-V": -323.1, "PBE0-D3(BJ)": -334.1, "r²SCAN-D4": -328.4, "LC-ωPBE-D3(BJ)": -343.6, "ωB97M-V in C-PCM": -328.7}, "energy_without_thermal_terms_by_ωB97M-V_kJ_per_mol": -383.0, "centre": "Si2", "centre's_charge": 1.01, "centre's_neighbours": [{"atoms": "Si2–P3", "group": "PH₂(O), which leaves", "length_ang": 2.298, "bond_order": 0.81, "charge": 0.97}, {"atoms": "Si2–O1", "group": "OH", "length_ang": 1.634, "bond_order": 0.81, "charge": -0.92, "hydrogen_bonds_accepted": 0, "angle_from_the_leaving_atom": 108}, {"atoms": "Si2–H14", "group": "H", "length_ang": 1.476, "bond_order": 0.92, "charge": -0.14, "angle_from_the_leaving_atom": 107}, {"atoms": "Si2–H15", "group": "H", "length_ang": 1.479, "bond_order": 0.9, "charge": -0.16, "angle_from_the_leaving_atom": 105}]}, {"point": "saddle 3", "what": "Between the two ends of its descents, Si2–O7 forms and H18 moves from O5 to O4.", "unstable_mode_per_cm": "648i", "that_mode_mostly_changes": ["O4–H18", "O5–H18"], "free_energy_at_25_C_kJ_per_mol": {"ωB97M-V": -310.4, "PBE0-D3(BJ)": -318.2, "r²SCAN-D4": -317.4, "LC-ωPBE-D3(BJ)": -330.7, "ωB97M-V in C-PCM": -320.2}, "energy_without_thermal_terms_by_ωB97M-V_kJ_per_mol": -363.5, "centre": "Si2", "centre's_charge": 1.04, "centre's_neighbours": [{"atoms": "Si2–P3", "group": "PH₂(O), which leaves", "length_ang": 2.3, "bond_order": 0.77, "charge": 0.92}, {"atoms": "Si2–O1", "group": "OH", "length_ang": 1.678, "bond_order": 0.71, "charge": -0.87, "hydrogen_bonds_accepted": 1, "angle_from_the_leaving_atom": 120}, {"atoms": "Si2–O7", "group": "O(S)", "length_ang": 1.996, "bond_order": 0.31, "charge": -0.97, "hydrogen_bonds_accepted": 0, "angle_from_the_leaving_atom": 86}, {"atoms": "Si2–H14", "group": "H", "length_ang": 1.521, "bond_order": 0.79, "charge": -0.24, "angle_from_the_leaving_atom": 86}, {"atoms": "Si2–H15", "group": "H", "length_ang": 1.476, "bond_order": 0.89, "charge": -0.17, "angle_from_the_leaving_atom": 115}], "other_changing_bonds": [{"atoms": "O4–H18", "length_ang": 1.253, "bond_order": 0.37}, {"atoms": "O5–H18", "length_ang": 1.164, "bond_order": 0.46}]}, {"point": "intermediate 3", "what": "an adduct, after the oxidant has split", "molecules": "SiH₆PSO₆⁻ + H₃O⁺ + 2 H₂O", "free_energy_at_25_C_kJ_per_mol": {"ωB97M-V": -345.2, "PBE0-D3(BJ)": -337.7, "r²SCAN-D4": -332.5, "LC-ωPBE-D3(BJ)": -353.5, "ωB97M-V in C-PCM": -346.4}, "energy_without_thermal_terms_by_ωB97M-V_kJ_per_mol": -401.8, "centre": "Si2", "centre's_charge": 1.22, "centre's_neighbours": [{"atoms": "Si2–P3", "group": "PH₂(O), which leaves", "length_ang": 2.682, "bond_order": 0.39, "charge": 0.72}, {"atoms": "Si2–O1", "group": "OH", "length_ang": 1.659, "bond_order": 0.73, "charge": -0.91, "hydrogen_bonds_accepted": 0, "angle_from_the_leaving_atom": 81}, {"atoms": "Si2–O9", "group": "O(S)", "length_ang": 1.774, "bond_order": 0.52, "charge": -0.95, "hydrogen_bonds_accepted": 0, "angle_from_the_leaving_atom": 175}, {"atoms": "Si2–H14", "group": "H", "length_ang": 1.472, "bond_order": 0.86, "charge": -0.2, "angle_from_the_leaving_atom": 81}, {"atoms": "Si2–H15", "group": "H", "length_ang": 1.471, "bond_order": 0.87, "charge": -0.2, "angle_from_the_leaving_atom": 84}]}, {"point": "saddle 4", "what": "Between the two ends of its descents, Si2–P3 breaks.", "unstable_mode_per_cm": "46i", "that_mode_mostly_changes": ["Si2–P3"], "free_energy_at_25_C_kJ_per_mol": {"ωB97M-V": -345.3, "PBE0-D3(BJ)": -334.6, "r²SCAN-D4": -329.3, "LC-ωPBE-D3(BJ)": -350.3, "ωB97M-V in C-PCM": -346.8}, "energy_without_thermal_terms_by_ωB97M-V_kJ_per_mol": -401.9, "note": "By ωB97M-V, with the thermal terms, it lies under a neighbouring minimum, and so is no barrier from that side.", "centre": "Si2", "centre's_charge": 1.27, "centre's_neighbours": [{"atoms": "Si2–P3", "group": "PH₂(O), which leaves", "length_ang": 2.851, "bond_order": 0.29, "charge": 0.66}, {"atoms": "Si2–O1", "group": "OH", "length_ang": 1.653, "bond_order": 0.74, "charge": -0.91, "hydrogen_bonds_accepted": 0, "angle_from_the_leaving_atom": 80}, {"atoms": "Si2–O9", "group": "O(S)", "length_ang": 1.747, "bond_order": 0.55, "charge": -0.95, "hydrogen_bonds_accepted": 0, "angle_from_the_leaving_atom": 176}, {"atoms": "Si2–H14", "group": "H", "length_ang": 1.47, "bond_order": 0.86, "charge": -0.2, "angle_from_the_leaving_atom": 78}, {"atoms": "Si2–H15", "group": "H", "length_ang": 1.468, "bond_order": 0.87, "charge": -0.19, "angle_from_the_leaving_atom": 81}]}, {"point": "the products' complex", "molecules": "HSO₄⁻ + SiH₄O₂ + H₃PO + H₃O⁺ + H₂O", "free_energy_at_25_C_kJ_per_mol": {"ωB97M-V": -412.9, "PBE0-D3(BJ)": -407.3, "r²SCAN-D4": -412.7, "LC-ωPBE-D3(BJ)": -424.5, "ωB97M-V in C-PCM": -420.5}, "energy_without_thermal_terms_by_ωB97M-V_kJ_per_mol": -468.4, "centre": "Si2", "centre's_charge": 1.39, "centre's_neighbours": [{"atoms": "Si2–P3", "group": "PH₃(O), which leaves", "length_ang": 4.901, "bond_order": 0, "charge": 1.26}, {"atoms": "Si2–O1", "group": "OH", "length_ang": 1.66, "bond_order": 0.73, "charge": -0.89, "hydrogen_bonds_accepted": 1}, {"atoms": "Si2–O12", "group": "OH", "length_ang": 1.65, "bond_order": 0.74, "charge": -0.88, "hydrogen_bonds_accepted": 1}, {"atoms": "Si2–H14", "group": "H", "length_ang": 1.472, "bond_order": 0.9, "charge": -0.18}, {"atoms": "Si2–H15", "group": "H", "length_ang": 1.479, "bond_order": 0.88, "charge": -0.2}]}], "barrier": {"at_25_C_kJ_per_mol": {"ωB97M-V": 88.7, "PBE0-D3(BJ)": 65.0, "r²SCAN-D4": 41.7, "LC-ωPBE-D3(BJ)": 101.3, "ωB97M-V in C-PCM": 88.0}, "range_over_the_methods_kJ_per_mol": 59.6, "that_range_as_percent_of_ωB97M-V's_barrier": 67, "by_ωB97M-V_it_runs": "from the separate reactants to saddle 1", "its_parts_by_ωB97M-V_kJ_per_mol": {"energy_in_a_vacuum": 13.4, "the_continuum": 24.5, "zero_point_energy": 1.1, "thermal_enthalpy": 0.5, "minus_T_times_entropy": 49.3}, "the_same_rise_by_the_structures'_B3LYP-D4_kJ_per_mol": 49.0}, "rates": [{"celsius": 25, "barrier_by_ωB97M-V_kJ_per_mol": 88.7, "log10_of_the_rate_per_second_with_1_mol_per_L_of_etchant_with_its_parts_together": {"ωB97M-V": -2.8, "PBE0-D3(BJ)": 1.4, "r²SCAN-D4": 5.5, "LC-ωPBE-D3(BJ)": -5.0, "ωB97M-V in C-PCM": -2.6}}, {"celsius": 80, "barrier_by_ωB97M-V_kJ_per_mol": 98.4, "log10_of_the_rate_per_second_with_1_mol_per_L_of_etchant_with_its_parts_together": {"ωB97M-V": -1.7, "PBE0-D3(BJ)": 1.8, "r²SCAN-D4": 5.3, "LC-ωPBE-D3(BJ)": -3.5, "ωB97M-V in C-PCM": -1.6}}, {"celsius": 130, "barrier_by_ωB97M-V_kJ_per_mol": 107.2, "log10_of_the_rate_per_second_with_1_mol_per_L_of_etchant_with_its_parts_together": {"ωB97M-V": -1.0, "PBE0-D3(BJ)": 2.1, "r²SCAN-D4": 5.1, "LC-ωPBE-D3(BJ)": -2.6, "ωB97M-V in C-PCM": -0.9}}], "another_path": {"mechanism": "oxidation in several steps", "points": ["the reactants' complex", {"point": "saddle 5", "what": "Between the two ends of its descents, P3–O4 forms, O4–O5 breaks and H18 moves from O4 to O5.", "unstable_mode_per_cm": "527i", "that_mode_mostly_changes": ["O4–O5", "P3–O4"], "free_energy_at_25_C_kJ_per_mol": {"ωB97M-V": 91.0, "PBE0-D3(BJ)": 67.8, "r²SCAN-D4": 43.3, "LC-ωPBE-D3(BJ)": 103.4, "ωB97M-V in C-PCM": 89.1}, "energy_without_thermal_terms_by_ωB97M-V_kJ_per_mol": 40.2, "centre": "Si2", "centre's_charge": 1.02, "centre's_neighbours": [{"atoms": "Si2–P3", "group": "PH₂(O), which leaves", "length_ang": 2.264, "bond_order": 0.93, "charge": -0.03}, {"atoms": "Si2–O1", "group": "OH", "length_ang": 1.662, "bond_order": 0.74, "charge": -0.88, "hydrogen_bonds_accepted": 1, "angle_from_the_leaving_atom": 108}, {"atoms": "Si2–H14", "group": "H", "length_ang": 1.482, "bond_order": 0.91, "charge": -0.16, "angle_from_the_leaving_atom": 107}, {"atoms": "Si2–H15", "group": "H", "length_ang": 1.478, "bond_order": 0.91, "charge": -0.15, "angle_from_the_leaving_atom": 113}], "other_changing_bonds": [{"atoms": "P3–O4", "length_ang": 2.386, "bond_order": 0.24}, {"atoms": "O4–O5", "length_ang": 1.666, "bond_order": 0.74}]}, "intermediate 2", "saddle 3", "intermediate 3", "saddle 4", "the products' complex"], "barrier_at_25_C_kJ_per_mol": {"ωB97M-V": 91.0, "PBE0-D3(BJ)": 67.8, "r²SCAN-D4": 43.3, "LC-ωPBE-D3(BJ)": 103.4, "ωB97M-V in C-PCM": 89.1}}, "net_reaction": {"about": "That bond's reaction with the neutral reagent, between separate molecules in the continuum with no explicit water, each at 1 mol/L but for water, which is pure. The path's own products may differ from these, as by taking up water. Against eight measured equilibria, ωB97M-V's net reactions are 28 kJ/mol (109%) too favourable for the four in which HF replaces a borate's OH, and 6 (47%) off on average for the rest.", "smiles": "O=S(=O)(O)OO + O[SiH2]P >> O=S(=O)(O)O + O[SiH2]OP", "free_energy_at_25_C_kJ_per_mol": {"ωB97M-V": -421.1, "PBE0-D3(BJ)": -398.9, "r²SCAN-D4": -398.2, "LC-ωPBE-D3(BJ)": -415.5, "CCSD(T)": -424.2, "ωB97M-V in C-PCM": -423.6}, "energy_without_thermal_terms_by_ωB97M-V_kJ_per_mol": -425.1}, "other_saddles_or_held_points": {"about": "These are the structures' own B3LYP-D4 energies, with no thermal terms, above the reactants' complex. None is on the paths above.", "list": [{"between": ["the products' complex", "an adduct, after the oxidant has split"], "is_a_saddle": true, "energy_kJ_per_mol": -349.4, "changing_bonds_ang": ["Si–P 2.78"]}, {"between": ["intermediate 1", "an adduct, after the oxidant has split"], "is_a_saddle": true, "energy_kJ_per_mol": -323.2, "changing_bonds_ang": ["Si–O 3.38"]}, {"between": ["the products' complex", "intermediate 2"], "is_a_saddle": true, "energy_kJ_per_mol": -319.8, "changing_bonds_ang": ["Si–P 2.48", "Si–O 1.86", "O–H 1.62"]}, {"between": ["the products' complex", "intermediate 1"], "is_a_saddle": true, "energy_kJ_per_mol": -303.9, "changing_bonds_ang": ["Si–P 2.33", "Si–O 2.08", "O–H 1.15", "O–H 1.28"]}]}, "starts_in_the_search": 8832, "doubts": ["Some of these results are doubtful; see the notes after them."], "series": ["SiH₂(OH) bound to a dopant, in which what changes is the group that leaves", "SiH₂(OH)–PH₂ with each etchant"], "structures_ang": {"the separate cluster": ["O -0.618 0.122 1.534", "Si -0.725 0.323 -0.113", "P 1.170 -0.097 -1.269", "H -0.340 -0.743 1.875", "H -1.784 -0.552 -0.681", "H -1.094 1.745 -0.291", "H 2.025 0.583 -0.359", "H 1.367 -1.383 -0.695"], "the reactants' complex": ["O 1.356 1.001 1.270", "Si 2.884 0.588 0.731", "P 2.940 -0.230 -1.372", "O -0.815 0.172 -1.661", "O -2.243 0.268 -1.808", "S -2.997 -0.614 -0.622", "O -2.510 -1.977 -0.762", "O -4.374 -0.396 -0.995", "O -2.600 0.009 0.642", "O -0.212 2.455 -0.356", "O -0.132 -2.819 0.504", "O -0.425 -0.742 1.933", "H 0.818 1.619 0.704", "H 3.768 1.777 0.784", "H 3.355 -0.449 1.676", "H 1.822 -1.089 -1.189", "H 2.187 0.843 -1.922", "H -0.598 1.032 -1.202", "H 0.303 -0.061 1.709", "H -0.972 2.880 0.074", "H 0.205 3.147 -0.895", "H 0.632 -2.743 -0.090", "H -0.918 -2.651 -0.062", "H -0.204 -1.611 1.409", "H -1.270 -0.408 1.501"], "saddle 1": ["O 0.321 0.239 -2.075", "Si 0.526 1.879 -1.897", "P -0.103 2.413 0.213", "O -0.416 0.513 1.630", "O -0.762 -0.857 2.520", "S -1.492 -1.930 1.601", "O -0.475 -2.524 0.713", "O -1.994 -2.881 2.577", "O -2.530 -1.237 0.843", "O 2.324 0.055 1.548", "O -2.138 -0.563 -1.799", "O 1.498 -1.386 -0.454", "H -0.630 -0.109 -2.011", "H -0.258 2.610 -2.920", "H 1.973 2.152 -2.026", "H -1.478 2.664 0.006", "H 0.343 3.761 0.260", "H 0.571 0.411 1.688", "H 1.091 -0.740 -1.133", "H 2.755 -0.444 2.261", "H 2.900 0.818 1.372", "H -2.374 -1.341 -2.327", "H -2.283 -0.830 -0.860", "H 0.706 -1.847 -0.005", "H 1.924 -0.825 0.275"], "intermediate 1": ["O -0.108 -1.067 -1.770", "Si 0.185 0.156 -2.815", "P -0.101 2.173 -1.719", "O -0.572 2.047 -0.222", "O 1.015 0.921 1.378", "S 2.008 0.105 0.580", "O 2.118 0.728 -0.756", "O 1.421 -1.275 0.396", "O 3.279 0.025 1.286", "O -2.337 -1.564 -0.186", "O -0.646 -0.032 3.331", "O -0.678 -2.014 1.716", "H 0.511 -1.222 -0.999", "H -0.901 0.129 -3.816", "H 1.519 0.192 -3.440", "H -1.128 2.912 -2.324", "H 1.032 2.994 -1.831", "H 0.075 1.586 0.456", "H 0.191 -1.775 1.239", "H -1.671 -1.332 -0.873", "H -2.854 -0.755 -0.045", "H -0.216 -0.209 4.182", "H 0.037 0.412 2.771", "H -0.765 -1.295 2.446", "H -1.414 -1.841 1.015"], "saddle 2": ["O -1.318 1.917 -2.756", "Si 0.078 1.169 -3.148", "P 1.581 1.354 -1.396", "O 1.036 2.080 -0.138", "O -0.898 1.260 1.040", "S -1.706 0.274 0.197", "O -0.735 -0.384 -0.726", "O -2.688 1.017 -0.606", "O -2.336 -0.680 1.109", "O 1.470 -1.510 2.365", "O -0.954 -1.335 3.414", "O 0.941 -2.149 0.063", "H -1.886 1.586 -2.012", "H -0.015 -0.267 -3.476", "H 0.685 1.940 -4.253", "H 2.706 2.073 -1.834", "H 2.106 0.086 -1.087", "H 0.074 1.674 0.446", "H 0.243 -1.476 -0.262", "H 0.584 -1.394 2.827", "H 1.890 -0.635 2.361", "H -1.078 -0.626 4.065", "H -1.500 -1.072 2.637", "H 0.524 -3.029 0.068", "H 1.197 -1.873 1.104"], "intermediate 2": ["O -0.265 0.856 -2.841", "Si 1.283 0.340 -2.746", "P 2.223 1.268 -0.865", "O 1.412 0.989 0.413", "O -2.406 0.275 1.586", "S -2.190 1.034 0.356", "O -0.970 2.013 0.602", "O -3.289 1.912 0.013", "O -1.784 0.146 -0.755", "O 1.032 -1.367 1.379", "O -0.539 -0.776 3.299", "O -0.566 -2.280 -0.394", "H -0.891 0.623 -2.107", "H 2.040 0.851 -3.905", "H 1.425 -1.121 -2.563", "H 2.377 2.653 -1.073", "H 3.550 0.808 -0.746", "H -0.062 1.560 0.548", "H -1.103 -1.465 -0.542", "H 0.439 -1.186 2.204", "H 1.253 -0.448 0.996", "H -1.271 -0.396 2.757", "H -0.923 -1.540 3.758", "H -1.186 -2.944 -0.053", "H 0.413 -1.807 0.681"], "saddle 3": ["O -0.292 -0.634 -2.502", "Si 0.167 0.920 -2.067", "P 1.830 1.228 -0.508", "O 1.453 1.403 0.996", "O -0.796 2.263 1.165", "S -1.807 1.346 0.467", "O -1.012 0.517 -0.508", "O -2.796 2.173 -0.187", "O -2.373 0.417 1.453", "O 1.308 -0.962 2.409", "O -0.977 -1.811 1.673", "O -0.771 -2.662 -0.712", "H 0.180 -0.973 -3.279", "H 1.252 1.088 -3.120", "H -0.663 2.111 -2.337", "H 2.609 2.315 -0.952", "H 2.721 0.145 -0.628", "H 0.294 1.854 1.147", "H -0.870 -2.166 0.703", "H 1.416 -0.082 1.975", "H 1.365 -0.795 3.363", "H -1.560 -0.992 1.623", "H -0.048 -1.487 1.998", "H -0.589 -1.925 -1.347", "H -0.041 -3.292 -0.827"], "intermediate 3": ["O -0.413 -1.900 2.511", "Si -0.370 -1.152 1.030", "P -1.980 0.560 2.323", "O -2.419 1.912 1.528", "O 2.055 -3.448 -1.371", "S 1.613 -2.126 -0.982", "O 2.745 -1.255 -0.585", "O 0.758 -1.462 -1.974", "O 0.744 -2.325 0.302", "O 0.486 1.260 -2.066", "O -2.074 1.755 -1.072", "O 2.579 1.280 -0.649", "H 0.151 -2.685 2.597", "H 0.434 0.070 0.866", "H -1.525 -1.327 0.136", "H -1.454 1.100 3.520", "H -3.202 0.086 2.863", "H -2.261 1.842 0.535", "H 2.673 0.249 -0.580", "H -1.159 1.594 -1.399", "H 0.503 0.275 -2.165", "H 2.400 1.621 0.247", "H -2.600 1.022 -1.428", "H 1.723 1.426 -1.226", "H 0.591 1.625 -2.960"], "saddle 4": ["O -0.405 -1.942 2.489", "Si -0.328 -1.232 0.998", "P -2.034 0.613 2.347", "O -2.461 1.971 1.534", "O 2.102 -3.454 -1.423", "S 1.651 -2.140 -1.023", "O 2.769 -1.263 -0.609", "O 0.782 -1.474 -1.998", "O 0.780 -2.366 0.266", "O 0.491 1.257 -2.065", "O -2.079 1.747 -1.072", "O 2.572 1.281 -0.635", "H 0.174 -2.710 2.623", "H 0.419 0.029 0.883", "H -1.521 -1.374 0.154", "H -1.488 1.177 3.527", "H -3.264 0.214 2.935", "H -2.287 1.881 0.550", "H 2.683 0.255 -0.578", "H -1.163 1.587 -1.395", "H 0.513 0.275 -2.182", "H 2.379 1.607 0.263", "H -2.598 1.003 -1.417", "H 1.717 1.420 -1.219", "H 0.598 1.638 -2.952"], "the products' complex": ["O 2.748 -0.023 -0.846", "Si 2.434 0.696 0.617", "P -1.768 2.891 -0.625", "O -0.773 1.767 -0.864", "O 0.131 -2.843 0.945", "S -1.003 -2.264 1.667", "O -1.572 -3.126 2.681", "O -0.439 -1.026 2.490", "O -2.017 -1.718 0.743", "O 0.861 -1.940 -1.603", "O -1.315 -0.670 -1.536", "O 0.819 0.676 0.952", "H 2.926 0.539 -1.618", "H 3.057 -0.133 1.662", "H 2.943 2.084 0.573", "H -3.032 2.444 -0.207", "H -1.343 3.792 0.363", "H -1.131 0.309 -1.339", "H -1.651 -1.065 -0.666", "H 1.588 -1.302 -1.419", "H 0.700 -2.376 -0.736", "H -0.390 -1.143 -1.676", "H 0.193 1.132 0.321", "H 0.041 -0.370 1.889", "H -2.007 3.669 -1.768"], "saddle 5": ["O -1.371 -1.365 1.036", "Si -2.395 -0.105 1.391", "P -1.725 1.706 0.209", "O -0.796 0.683 -1.737", "O -0.124 -0.282 -2.917", "S 0.387 -1.609 -2.203", "O 1.469 -1.200 -1.286", "O -0.738 -2.194 -1.476", "O 0.855 -2.398 -3.324", "O 1.957 1.042 1.858", "O 2.103 1.528 -0.787", "O 1.237 -1.297 1.334", "H -1.256 -1.657 0.094", "H -3.786 -0.405 0.977", "H -2.302 0.085 2.854", "H -2.586 2.695 0.753", "H -0.543 2.037 0.906", "H -1.698 0.658 -2.116", "H 1.551 -0.331 1.628", "H 2.838 1.092 2.262", "H 2.067 1.354 0.917", "H 1.320 2.025 -1.072", "H 1.912 0.606 -1.059", "H 1.388 -1.336 0.339", "H 0.235 -1.332 1.419"]}, "notes_on_the_results": {"doubts": ["The structures' own method gives a barrier 40 kJ/mol lower, so ωB97M-V's own saddle may lie elsewhere."]}, "run_times": ["search by a learned potential (OrbMol-v2) plus a model of solvation, 2 runs (25 atoms): 461 to 633 s each on 32 vCPUs (AMD EPYC, Intel Xeon).", "convergence of saddles, with the descents to their ends, by B3LYP-D4 in C-PCM water, in PySCF, 13 runs (25 atoms): 426 to 2,738 s each on 8 vCPUs (AMD EPYC, Intel Xeon).", "relaxation of the lowest candidates by B3LYP-D4 in C-PCM water, in PySCF, 10 runs (17 to 25 atoms): 86 to 1,300 s each on 8 vCPUs (AMD EPYC, Intel Xeon).", "vibrations by B3LYP-D4 in C-PCM water, in PySCF, 13 runs (17 to 25 atoms): 233 to 1,319 s each on 16 vCPUs (AMD EPYC, Intel Xeon).", "def2-TZVPD single points in PySCF, in four functionals in SMD water, and in ωB97M-V also in C-PCM and a vacuum, 29 runs (7 to 25 atoms): 56 to 1,597 s each on 4 vCPUs (AMD EPYC, Intel Xeon).", "search by a learned potential (OrbMol-v2) plus a model of solvation, 4 runs (7 to 9 atoms): 27 to 193 s each on 4 vCPUs (AMD EPYC).", "relaxation of the lowest candidates by B3LYP-D4 in C-PCM water, in PySCF, 4 runs (7 to 9 atoms): 51 to 89 s each on 4 vCPUs (AMD EPYC, Intel Xeon).", "vibrations by B3LYP-D4 in C-PCM water, in PySCF, 4 runs (7 to 9 atoms): 70 to 151 s each on 4 vCPUs (AMD EPYC, Intel Xeon).", "search by a learned potential (OrbMol-v2) plus a model of solvation, 3 runs (17 atoms): 197 to 750 s each on 16 vCPUs (AMD EPYC, Intel Xeon)."]}